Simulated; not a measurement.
{"formula": "Ca2Pd3AgSn4", "space_group": "P-4m2", "property": "plasma frequency and Fermi velocity", "method": {"name": "r²SCAN", "program": "The DFT code and BoltzTraP2 26.3.1", "known_error": "In our tests on 28 metals, its plasma frequencies missed the measured ones by 13% in the median and were mostly too high, most of all in the magnets Fe and FeSn, at 1.7 and 2.6 times the measured."}, "notes": ["BoltzTraP2 interpolated the bands from 1507 irreducible k-points. The sums over the Fermi surface are at 300 K, without spin–orbit coupling. The plasma frequency is Drude's, unscreened. All electrons are taken to have one mean free path λ, which isn't calculated. Correlations that make electrons heavier are left out."], "structure": {"cell": {"a": 4.54, "c": 11.022}, "sites": [["Ca", "2g", 0, 0.5, 0.2457], ["Pd", "1a", 0, 0, 0], ["Pd", "2g", 0, 0.5, 0.6301], ["Ag", "1b", 0.5, 0.5, 0], ["Sn", "1c", 0.5, 0.5, 0.5], ["Sn", "1d", 0, 0, 0.5], ["Sn", "2g", 0, 0.5, 0.8662]], "relaxed_in": "r²SCAN", "starting_structure": "a calculated one from the Alexandria database"}, "values": {"plasma_frequency_eV": 5.23, "rms_fermi_velocity_1e5_m_per_s": 7.25, "resistivity_times_mean_free_path_1e-16_ohm_m2": 13.4, "lowest_plasma_frequency_eV": 4.11, "highest_plasma_frequency_eV": 5.71, "resistivity_times_mean_free_path_along_best_axis_1e-16_ohm_m2": 11.0, "resistivity_times_mean_free_path_along_worst_axis_1e-16_ohm_m2": 23.9}, "ground_state": {"method": "r²SCAN", "program": "dft", "energy_above_hull_meV_per_atom": 44, "magnetic_order": "none"}, "notes_on_the_results": {"notes": ["The plasma frequency is 5.71 eV in the ab plane and 4.11 along c, with a root mean square of 5.23. On their own k-mesh, these sums have 0.45 states per eV and atom at the Fermi level.", "The resistivity times λ is 11.0 × 10⁻¹⁶ Ω m² in the ab plane and 23.9 along c, with a harmonic mean of 13.4."]}, "run_times": {"this_property": ["r²SCAN single point with band energies (10 atoms, 196 k-points, bands at 42 k-points): 19 s on 4 vCPUs (AMD EPYC).", "r²SCAN single point with band energies, 9 runs (10 atoms, 196 k-points): from 12 s (bands at 234 k-points) to 43 s (bands at 320 k-points) on 16 vCPUs (AMD EPYC), summing to 4.9 min.", "BoltzTraP2, band interpolation and Boltzmann transport, 5 runs (10 atoms, 7 bands): from 6 s (42 irreducible k-points) to 18 s (1,507 irreducible k-points) on 4 vCPUs (Intel Xeon), summing to 46 s.", "Together these used 83 vCPU-minutes."]}}